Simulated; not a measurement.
{"formula": "Mn4GaGeC2", "space_group": "P-6m2", "property": "electric field gradients and quadrupole couplings", "method": {"name": "r²SCAN", "program": "dft", "known_error": "In our tests on 74 crystals, none a known magnet or with a U, 83 quadrupole couplings lay typically 10% from the measured ones, but small ones can be far off, and in four salts with nearly degenerate d orbitals Fe's Mössbauer splittings were mostly 1.6 to 3 times too large."}, "notes": ["The gradients are for atoms at rest. Vzz is the tensor's principal value of largest size. A coupling is the size of eQVzz/h, for the isotope's tabulated quadrupole moment Q (Stone, IAEA, INDC(NDS)-0833, 2021). A site's number counts its element's sites in the structure's order.", "The remaining notes are on the crystal's structure and ground state.", "r²SCAN can give a metal moments that are too large, or that the real one lacks, and can choose the wrong order."], "caution": "Some of these results are doubtful; see the notes after them.", "structure": {"cell": {"a": 2.948, "c": 12.013}, "sites": [["Mn", "2g", 0, 0, 0.342], ["Mn", "2h", "1/3", "2/3", 0.1704], ["Ga", "1a", 0, 0, 0], ["Ge", "1d", "1/3", "2/3", 0.5], ["C", "2i", "2/3", "1/3", 0.2526]], "relaxed_in": "r²SCAN", "starting_structure": "a calculated one from the Open Quantum Materials Database"}, "values": {"sites": {"Mn1": {"Vzz_1e21_V_per_m2": -0.8, "asymmetry": 0.0, "isotope": "55Mn", "quadrupole_coupling_size_MHz": 6.42, "highest_NQR_line_MHz": 1.93}, "Mn2": {"Vzz_1e21_V_per_m2": -1.07, "asymmetry": 0.0, "isotope": "55Mn", "quadrupole_coupling_size_MHz": 8.52, "highest_NQR_line_MHz": 2.56}, "Ga": {"Vzz_1e21_V_per_m2": -10.2, "asymmetry": 0.0, "Vzz_axis": "along c", "isotope": "69Ga", "quadrupole_coupling_size_MHz": 42.0, "highest_NQR_line_MHz": 21.0}, "Ge": {"Vzz_1e21_V_per_m2": -14.7, "asymmetry": 0.0, "isotope": "73Ge", "quadrupole_coupling_size_MHz": 69.9, "highest_NQR_line_MHz": 11.6}, "C": {"Vzz_1e21_V_per_m2": 0.59, "asymmetry": 0.0}}}, "ground_state": {"method": "r²SCAN", "program": "dft", "energy_above_hull_meV_per_atom": 54, "magnetic_order": "ferrimagnetic", "kind_of_order_is_decided_in_this_method": false}, "notes_on_the_results": {"notes": ["By Löwdin's projections, Ga's p orbital along the axis of Vzz holds 1.00 electrons, and the two across it 0.70 each on average. These counts move charge from anions to cations, so they compare only between sites with like neighbours, and to about 0.03 electron. In our tests such counts followed large changes of a gradient, but not always those of about 10%.", "At Mn1, Mn2, Ge and C, a coarser mesh of k-points may change the gradient by up to a quarter, or by 0.04 × 10²¹ V/m² where it is small.", "The gradients are those of the magnetic state, whose order, uneven filling of the orbitals or slight distortion can give a site a gradient or an asymmetry that the structure's symmetry forbids. Where it makes a site's atoms differ, the largest is given. Vzz runs from −0.80 to −0.04 at Mn1, from −1.07 to +0.27 at Mn2 and from +0.45 to +0.59 at C. An NQR line leaves out the hyperfine field of that order, which would split it.", "The remaining notes are on the crystal's structure and ground state.", "The magnetic order is undecided, since the lowest states are too close to rank with confidence.", "In its magnetic order, a distortion shifts atoms by up to 0.03 Å, which is averaged out in the structure that is given."]}, "run_times": {"this_property": ["r²SCAN single point with electric field gradients, 2 runs (8 atoms, spin-polarised): 47 s (2,304 k-points) and 96 s (5,376 k-points) on 16 vCPUs (AMD EPYC).", "r²SCAN single point (8 atoms, 1,156 k-points, spin-polarised): 38 s on 16 vCPUs (AMD EPYC).", "Together these used 48 vCPU-minutes."]}}